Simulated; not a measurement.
{"guest": "Al", "face": "NiSi(111)", "about": "Al in place of Si, from the face inwards. That bears on whether it gathers at the face of a growing film of NiSi, or is buried in it. The face was cut from the crystal with a = 5.16, b = 3.36, c = 5.60 Å, with Ni and Si outermost.", "method": "Plane-wave PAW DFT in VASP 6.6.1, with its usual datasets at 450 eV. rev-vdW-DF2 made the structures, from the proposals of the learned potential PET-MAD. RPBE, BEEF-vdW and r²SCAN+rVV10 are single points on those, with all lengths scaled to each one's own lattice. The face is an ideal one, in a small cell with no other defect, and energies are electronic unless they say otherwise. The slab is Ni36Si40, 10.7 Å thick with its lowest 26 atoms held, in a cell of 0.77 nm² by 24.3 Å. Its k-mesh is 2×3 shifted for structures and 4×5 shifted for energies, which are extrapolated from a Gaussian smearing of 0.2 eV, and have a dipole correction. The slab's runs have no spin, and each state was tested for a magnet from one start in rev-vdW-DF2. As the clean slab relaxed, an atom moved by 0.33 Å from the ideal cut. Against rev-vdW-DF2's, lengths are +1.0% in RPBE, +0.5% in BEEF-vdW, -0.8% in r²SCAN+rVV10. The guest is counted from solid Al, and the atom that it replaces from solid Si, which needn't be in equilibrium with this compound.", "search": "One Si atom was replaced in each of 4 of its planes. At each site, PET-MAD relaxed 32 starts up to 1.5 Å off the site, and DFT the lowest one or two that stayed within 2.4 Å of it and left the other atoms on theirs. Any structure in which whole planes of the film had slid was set aside, even if lower, since these values are for the unfaulted film. The guest may be lower between the atoms, on top of the face, or where a neighbour has filled the site, none of which is sought here, and nor is any barrier.", "known_errors": ["Our check against measurements, mostly quoted ones, had only lone atoms in pure metals, with no halogen and only two on a lattice site. It added the interstitials' zero-point energies. For the deepest H's energy against the enthalpy of solution in the bulk, in 14 cases (H), rev-vdW-DF2 was off by a mean 0.11 eV (24% of their mean size), and by 21% in the changes between them, which met our mark. The first figure is 42% in RPBE, 52% in BEEF-vdW and 23% in r²SCAN+rVV10. For the face's state against the deepest, beside the enthalpy of segregation, in 15 cases (C, S, Si and H), rev-vdW-DF2 was off by a mean 0.29 eV (23% of their mean size), and by 56% in the changes between them, which missed our mark. The first figure is 25% in RPBE, 25% in BEEF-vdW and 30% in r²SCAN+rVV10. Those on a lattice site were off by 0.70 eV (50%) and 0.75 eV (79%), against measurements that we had marked beforehand as weak.", "In random samples, the differences between a case's states and tops moved by a mean 0.01 eV (1% of their mean size) and at most 0.10 eV, in 174 cases, with two more k-points each way in rev-vdW-DF2. Lone atoms' formation energies then moved by a mean 0.01 eV (1% of their mean size) and at most 0.14 eV, in 171 cases. The Bader charges' grid wasn't tested.", "Our DFT code, a second code with its own datasets, differed on the energies between states and tops by a mean 0.02 eV (1% of their mean size) and at most 0.14 eV, in 122 cases, and in r²SCAN+rVV10 by a mean 0.02 eV (1% of their mean size) and at most 0.15 eV, in 122 cases. It didn't repeat the formation energies.", "On lattice sites, a larger slab moved those differences in rev-vdW-DF2 by a mean 0.11 eV (13% of their mean size) and at most 0.53 eV, in 18 cases, and the formation energies by a mean 0.09 eV (5% of their mean size) and at most 0.59 eV, in 20 cases.", "Between the atoms, a larger slab moved those differences in rev-vdW-DF2 by a mean 0.08 eV (4% of their mean size) and at most 0.37 eV, in 9 cases, and the formation energies by a mean 0.05 eV (4% of their mean size) and at most 0.20 eV, in 9 cases.", "With three times the starts, on the same potential, 1 of 119 states and 1 of 15 tops were new or over 0.05 eV lower."], "sites": [{"site_under_the_outermost_atoms_Å": 0.0, "the_guest_lies": "in the site", "formation_energy_eV": {"rev-vdW-DF2": -0.16, "RPBE": -0.09, "BEEF-vdW": -0.13, "r²SCAN+rVV10": -0.13, "range": "0.07 eV, 55% of their mean size", "signs": "agree"}, "energy_over_that_at_4.9_Å_eV": {"rev-vdW-DF2": -0.06, "RPBE": 0.01, "BEEF-vdW": 0.0, "r²SCAN+rVV10": -0.06, "range": "0.07 eV, of values near zero", "signs": "too near zero to tell"}, "in_rev-vdW-DF2": {"move_off_the_site_Å": 0.04, "height_over_the_clean_face's_outermost_atoms_Å": -0.01, "nearest_neighbours_Å": {"Ni": [2.36, 2.39, 2.39, 2.41], "Si": [2.55]}, "bader_charge_e": 1.4, "largest_move_of_a_film_atom_Å": 0.09, "it_and_its_neighbours_Å": "Al 0.00 0.00 -0.01; Ni 0.96 -2.09 -0.53; Ni -0.42 1.59 -1.74; Ni -2.37 0.18 -0.28; Ni 1.95 0.20 -1.41; Si -1.44 -2.03 -0.56"}}, {"site_under_the_outermost_atoms_Å": 0.3, "the_guest_lies": "in the site", "formation_energy_eV": {"rev-vdW-DF2": -0.18, "RPBE": -0.14, "BEEF-vdW": -0.18, "r²SCAN+rVV10": -0.14, "range": "0.04 eV, 25% of their mean size", "signs": "agree"}, "energy_over_that_at_4.9_Å_eV": {"rev-vdW-DF2": -0.08, "RPBE": -0.04, "BEEF-vdW": -0.05, "r²SCAN+rVV10": -0.08, "range": "0.04 eV, of values near zero", "signs": "agree"}, "in_rev-vdW-DF2": {"move_off_the_site_Å": 0.17, "height_over_the_clean_face's_outermost_atoms_Å": -0.21, "nearest_neighbours_Å": {"Ni": [2.39, 2.39, 2.43, 2.54], "Si": [2.63]}, "bader_charge_e": 1.38, "largest_move_of_a_film_atom_Å": 0.14, "it_and_its_neighbours_Å": "Al 0.00 0.00 -0.21; Ni 0.10 2.37 -0.49; Ni 2.24 0.84 -0.25; Ni -0.87 -1.70 -1.71; Ni 0.09 0.66 -2.67; Si -2.52 -0.75 -0.24"}}, {"site_under_the_outermost_atoms_Å": 2.5, "the_guest_lies": "in the site", "formation_energy_eV": {"rev-vdW-DF2": -0.05, "RPBE": -0.06, "BEEF-vdW": -0.07, "r²SCAN+rVV10": -0.01, "range": "0.06 eV, of values near zero", "signs": "too near zero to tell"}, "energy_over_that_at_4.9_Å_eV": {"rev-vdW-DF2": 0.05, "RPBE": 0.05, "BEEF-vdW": 0.06, "r²SCAN+rVV10": 0.06, "range": "0.01 eV, of values near zero", "signs": "agree"}, "in_rev-vdW-DF2": {"move_off_the_site_Å": 0.12, "height_over_the_clean_face's_outermost_atoms_Å": -2.37, "nearest_neighbours_Å": {"Ni": [2.32, 2.39, 2.41, 2.45, 2.48, 2.49], "Si": [2.68, 2.76]}, "bader_charge_e": 1.77, "largest_move_of_a_film_atom_Å": 0.21, "it_and_its_neighbours_Å": "Al 0.00 0.00 -2.37; Ni -0.21 0.22 -0.07; Ni 1.77 0.10 -3.97; Ni -2.38 0.08 -2.71; Ni -0.58 1.46 -4.25; Ni 1.70 1.63 -1.62; Ni 0.80 -2.28 -2.97; Si -1.49 -2.09 -3.17; Si 0.62 -2.00 -0.57"}}, {"site_under_the_outermost_atoms_Å": 4.9, "the_guest_lies": "in the site", "formation_energy_eV": {"rev-vdW-DF2": -0.1, "RPBE": -0.1, "BEEF-vdW": -0.13, "r²SCAN+rVV10": -0.06, "range": "0.07 eV, of values near zero", "signs": "agree"}, "in_rev-vdW-DF2": {"move_off_the_site_Å": 0.09, "height_over_the_clean_face's_outermost_atoms_Å": -4.87, "nearest_neighbours_Å": {"Ni": [2.38, 2.38, 2.4, 2.43, 2.44, 2.48], "Si": [2.69, 2.7]}, "bader_charge_e": 1.77, "largest_move_of_a_film_atom_Å": 0.15, "it_and_its_neighbours_Å": "Al 0.00 0.00 -4.87; Ni -0.04 0.23 -2.49; Ni 1.77 0.08 -6.47; Ni -2.37 0.07 -5.19; Ni -0.57 1.44 -6.74; Ni 1.69 1.62 -4.16; Ni 0.82 -2.25 -5.49; Si 0.71 -1.95 -3.16; Si -1.50 -2.08 -5.72"}}], "run_times": ["rev-vdW-DF2 single points on a crystal at several volumes in VASP, 3 runs (1 to 8 atoms): 364 to 1,259 s each on 16 vCPUs (AMD EPYC).", "RPBE single points on a crystal at several volumes in VASP, 3 runs (1 to 8 atoms): 19 to 200 s each on 16 vCPUs (AMD EPYC).", "BEEF-vdW single points on a crystal at several volumes in VASP, 3 runs (1 to 8 atoms): 347 to 592 s each on 16 vCPUs (AMD EPYC).", "r²SCAN+rVV10 single points on a crystal at several volumes in VASP, 3 runs (1 to 8 atoms): 100 to 719 s each on 16 vCPUs (AMD EPYC).", "a search with the learned potential PET-MAD, 5 runs (76 atoms): 52 to 75 s each on 16 vCPUs (AMD EPYC, Intel Xeon).", "rev-vdW-DF2 relaxation of a slab in VASP, with the learned potential PET-MAD choosing the steps, 6 runs (76 atoms): 552 to 814 s each on 16 vCPUs (AMD EPYC, Intel Xeon).", "rev-vdW-DF2 single point on a slab in VASP, with Bader's charges by critic2, 5 runs (76 atoms): 487 to 939 s each on 16 vCPUs (AMD EPYC, Intel Xeon).", "RPBE, BEEF-vdW and r²SCAN+rVV10 single points on a slab in VASP, 5 runs (76 atoms): 3,671 to 4,384 s each on 16 vCPUs (AMD EPYC).", "rev-vdW-DF2 test for spin in VASP, 5 runs (76 atoms): 3,546 to 6,953 s each on 16 vCPUs (AMD EPYC)."]}